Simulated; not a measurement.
{"formula": "NaLi2BP2O8", "space_group": "P-1", "property": "orbital make-up of the electronic states", "method": {"name": "r²SCAN, with Löwdin's projections of the states", "program": "our DFT code", "known_error": "In our tests on 61 crystals, our DFT code and VASP agreed within 0.05 eV on a centre and 1 point on a share nine times in ten, but another choice of orbitals often changes a share by 10 to 60% of itself, and typically moves a centre by 0.1 eV, or by 0.3 for an early metal's d and 0.7 for a metal's p."}, "notes": ["Our DFT code projects the states on free atoms' orbitals, made orthogonal by Löwdin's method, and our own script averages over energy, so counts and shares are approximate.", "A shell's centre is the mean energy of the middle 80% of its filled states, over all its element's atoms, and its marks are the means around their 10% and 90% points. Its count includes its share of the bonds, so a formally empty shell has one too.", "What a shell has below the lowest energy that is counted, as in the 2s bands of N, O and F, is left out, so its count can be short.", "Energies are from the valence-band top, and states are counted down to −12 eV. A shell may have gaps between its marks, so its centre is a mean and needn't be a level. Weight in a distant band can pull a mark far out, and the centre too.", "The shares of the highest filled and the lowest empty state are means over any states that are degenerate with them. Those within 0.3 eV can differ, since a flatter band nearby can outweigh that state.", "The remaining notes are on the crystal's structure and ground state.", "The gap in r²SCAN is typically 20 to 30% too narrow, by our tests."], "caution": "Some of these results are doubtful; see the notes after them.", "structure": {"cell": {"a": 5.422, "b": 7.381, "c": 7.983, "alpha": 76.73, "beta": 70.82, "gamma": 87.43}, "sites": [["Na", "2i", 0.2458, 0.1185, 0.2435], ["Li", "2i", 0.1905, 0.4984, 0.3575], ["Li", "2i", 0.3563, 0.4683, 0.9038], ["B", "2i", 0.2489, 0.0469, 0.7339], ["P", "2i", 0.1224, 0.7731, 0.0465], ["P", "2i", 0.3543, 0.7502, 0.5542], ["O", "2i", 0.0034, 0.8622, 0.2163], ["O", "2i", 0.0867, 0.2865, 0.0161], ["O", "2i", 0.1437, 0.6243, 0.555], ["O", "2i", 0.2243, 0.9348, 0.6074], ["O", "2i", 0.3001, 0.6213, 0.0961], ["O", "2i", 0.3032, 0.9322, 0.8935], ["O", "2i", 0.4672, 0.1827, 0.649], ["O", "2i", 0.487, 0.3347, 0.3243]], "relaxed_in": "r²SCAN", "starting_structure": "a measured one from the Crystallography Open Database"}, "values": {"filled_shells": {"B 2p": {"electrons_per_atom": 1.1, "centre_eV": -6.56, "lower_mark_eV": -9.0, "upper_mark_eV": -3.3}, "P 3p": {"electrons_per_atom": 1.1, "centre_eV": -5.07, "lower_mark_eV": -8.2, "upper_mark_eV": -2.3}, "O 2p": {"electrons_per_atom": 5.1, "centre_eV": -2.67, "lower_mark_eV": -6.9, "upper_mark_eV": -0.4}}, "shares_within_0.3_eV_of_the_valence_band_top_percent": {"O 2p": 98, "the rest": 1}, "shares_within_0.3_eV_of_the_conduction_band_bottom_percent": {"O 2p": 3, "P 3p": 1, "the rest": 96}, "shares_of_the_highest_filled_state_percent": {"O 2p": 99, "the rest": 1}, "shares_of_the_lowest_empty_state_percent": {"O 2p": 1, "P 3p": 1, "the rest": 98}}, "ground_state": {"method": "r²SCAN", "program": "our DFT code", "energy_above_hull_meV_per_atom": 0, "magnetic_order": "none"}, "notes_on_the_results": {"notes": ["The rest of the states lies in shells that aren't named, such as most elements' outer s, or in no orbital, as between the atoms. At the conduction-band bottom it is so large that the named shells are a poor description. Most metals' empty p shells aren't projected on, so their neighbours' counts and shares take in part of that weight."]}, "run_times": {"this_property": ["Our DFT code, r²SCAN single point with density of states (28 atoms, 80 k-points, 704-point k-mesh for the density of states): 62 s on 16 vCPUs (AMD EPYC)."]}}